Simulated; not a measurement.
{"formula": "Dy3CuGeSe7", "space_group": "P6_3", "property": "point defect", "of": {"defect": "Ni on Cu's site"}, "method": {"name": "DD-RSH-CAM supercell at one k-point, with the atoms held where r²SCAN left them after a search in PBEsol, and corrected for its size", "program": "VASP 6.6.1, with our DFT code for the band gap and the permittivities, and pydefect 0.10.1 for the correction", "known_error": "Only four levels of V to Ni in semiconductors were checked, which were 0.5 eV from measured ones on average and up to 1.2."}, "notes": ["Charges from +3 to −1 were calculated, in a supercell of 48 atoms whose images lie 10.2 Å apart. There, at one mean-value k-point, away from Γ, VASP relaxed 30 defect structures with PBEsol, and then, with r²SCAN, the best at each charge that the defect held. A relaxation stops, often at its first step in the second functional, once it is predicted to gain under 4 meV more in the first or 8 meV in the second, and that gain is counted. One that runs out of steps may have up to 50 meV left. The size correction (after Kumagai and Oba) uses a static permittivity of 16.3 to 16.6 by axis.", "Where Ni has a partly filled d or f shell, its levels are less sure, since its structures and spins come from semilocal functionals, and a hybrid too can misplace such a shell.", "Only the nearest neighbours are listed, so longer bonds may be left out.", "The remaining notes are on the crystal's structure and ground state.", "Dy is calculated as trivalent, with its 4f electrons held in the core, so their moment and levels are left out. Its PAW file is pslibrary's, regenerated with an added f projector that was set by agreement with VASP.", "r²SCAN puts Cu's and Ag's filled d levels too high, so such a compound's gap is typically 0.6 to 1.1 eV too narrow, and can close."], "values": {"host_band_gap_eV": 2.28, "stable_charges": [1, 0], "transition_levels": [{"charges": "+1/0", "above_valence_band_eV": 2.01, "below_conduction_band_eV": 0.27}]}, "structure": {"cell": {"a": 10.234, "c": 6.168}, "sites": [["Dy", "6c", 0.1411, 0.3574, 0], ["Cu", "2a", 0, 0, 0.4271], ["Ge", "2b", "1/3", "2/3", 0.5832], ["Se", "2b", "1/3", "2/3", 0.2031], ["Se", "6c", 0.0931, 0.5719, 0.746], ["Se", "6c", 0.107, 0.262, 0.4485]], "relaxed_in": "r²SCAN", "starting_structure": "a measured one from the Crystallography Open Database"}, "ground_state": {"method": "r²SCAN", "program": "our DFT code", "energy_above_hull_meV_per_atom": 7, "magnetic_order_without_4f_moments": "none"}, "notes_on_the_results": {"notes": ["VASP then ran DD-RSH-CAM on five of the defect's structures and on the perfect cell, with the atoms held. Those are the states that were stable in r²SCAN or might become so, with any other spin that lay lowest in PBEsol but that neither of the two could hold, and the hybrid hasn't tested any other charge. The valence-band top is the perfect cell's highest level, moved by r²SCAN's step from its k-point to the true top, and the gap of 2.3 eV is DD-RSH-CAM's by our DFT code. The 4f electrons of Dy are held in the core, so any band edge, level or trapping that they would bring is left out. DD-RSH-CAM's share of exact exchange falls from 100% at short range to 12% at long range, which is the inverse of the crystal's electronic permittivity, and is half way between at 0.4 Å. In our tests DD-RSH-CAM gives Cu₂O its measured gap, but makes those of CuCl, CuBr and CuI 0.5 to 0.8 eV too wide.", "As the Fermi level rises through the gap, the defect's charge goes from +1 to 0. (+1/0) lies 2.01 eV above the valence-band top and 0.27 eV below the conduction-band bottom. No negative state was found to be stable in the gap.", "Counting from the valence-band top, the study from r²SCAN's energies, in HSE06's gap of 2.0 eV, has (+1/0) at 0.97 eV; (0/−1) at 1.41 eV. That puts (+1/0) 1.07 eV and (0/−1) 0.62 eV below HSE06's conduction-band bottom.", "At a charge of +1, with two unpaired electrons and 93% of the atoms' spin on one Ni, it has 3 Se at 2.43 Å and 1 Cu at 2.51 Å, where Cu had 3 Se at 2.34 Å, and lies 1.0 Å off the site. At a charge of 0, with one unpaired electron and 97% of the atoms' spin on one Ni, it has 3 Se at 2.30 to 2.34 Å, where Cu had 3 Se at 2.34 Å."]}, "run_times": {"this_property": ["Our DFT code, r²SCAN DFPT permittivity and Born charges with their ground state (24 atoms, 45 k-points, 288-point k-mesh for the field's response in a reduced basis): 21 min on 16 vCPUs (AMD EPYC).", "Our DFT code, RPA@r²SCAN dielectric matrix at one q-point with its ground state (24 atoms, 2 k-points, 2,334 empty bands, 100 eV screening cutoff): 2.2 min on 16 vCPUs (AMD EPYC).", "Our DFT code, DD-RSH-CAM single point (24 atoms, 45 k-points): 5.0 min on 32 vCPUs (Intel Xeon).", "Our DFT code, DD-RSH-CAM's screened stand-in single point with band energies (24 atoms, 45 k-points, bands at 2 k-points): 6.5 min on 32 vCPUs (AMD EPYC).", "Our DFT code, r²SCAN single point (24 atoms, 36 k-points): 47 s on 4 vCPUs (AMD EPYC).", "Our DFT code, HSE06 single point with band energies (24 atoms, 45 k-points, bands at 2 k-points): 5.0 min on 32 vCPUs (AMD EPYC).", "Our DFT code, r²SCAN single point with band energies (24 atoms, 45 k-points, bands at 4 k-points): 56 s on 4 vCPUs (AMD EPYC).", "Our DFT code, r²SCAN DFPT Γ-point phonons, permittivity and Born charges with their ground state (24 atoms, 45 k-points, 288-point k-mesh for the field's response in a reduced basis): 59 min on 16 vCPUs (AMD EPYC).", "pydefect, finite-size charge corrections, 33 runs: 2 to 4 s each on 4 vCPUs, summing to 82 s.", "Its runs, timed or not, include those on the perfect crystal, and the semilocal search for the defect's structures."]}}